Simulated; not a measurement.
{"formula": "Cs3Th2PuSe6", "space_group": "C2/m", "property": "relaxed structure and formation energy", "method": {"name": "r²SCAN+rVV10", "program": "dft", "known_error": "On compounds of Pa to Cm in our tests, with or without rVV10, it missed over 50 measured formation enthalpies by 0.07 to 0.08 eV per atom and 147 volumes by 2.2% on average."}, "notes": ["A learned potential took the relaxation's first steps, and DFT finished it. No distortion of lower symmetry was looked for, except any that an order of spins or orbitals brings, so the crystal may be unstable against one.", "The values with spin–orbit coupling rest on a further run, with no atom moved and the spins started along c. All the others leave it out. With Pa to Cm we haven't tested the coupling's effect on the formation energy against measurement, and it can differ much between functionals and between programs.", "The hull is built from a list of measured and predicted phases of these elements, in the same method. Most of those were relaxed by a learned potential and then loosely by DFT, which in a few left the potential's cell as it was.", "In our tests the cohesive energies of Th to Cm missed by up to 1 eV per atom.", "The density takes Pu's mass number as 244.", "The states at the Fermi level are averaged over about 0.1 eV.", "A label such as Cs1 counts that element's sites, in the structure's order.", "The formation energy is relative to bcc Cs, fcc Th, distorted δ-Pu (not its usual form, antiferromagnetic in r²SCAN+rVV10, unlike the real metal) and trigonal Se.", "Our list of phases has no other structure of this formula, so none was compared.", "A partly filled 5f shell has several states in r²SCAN, and a calculation can end in one that is up to 0.1 eV per atom above the lowest, with another gap and another ranking of the magnetic orders. In our tests, r²SCAN's volumes for metals with moments on plutonium ran from 6% too small to 10% too large.", "The moments on plutonium are the spins alone, without the orbital moment, which opposes the spin and is usually as large or larger. The real moments on plutonium, and their order, may be quite different, and in many such metals they vanish. With five 5f electrons plutonium's real moment is about 1 μB at most, and with six it is zero, so a larger spin here doesn't mean a larger real moment.", "Thorium and plutonium have no stable isotopes, so this crystal is radioactive.", "DFT can miss strong correlation in the 5f bands of plutonium, so the real states at the Fermi level may be quite different.", "r²SCAN+rVV10 can give a metal moments that are too large, or that the real one lacks, and can choose the wrong order."], "values": {"formation_energy_eV_per_atom": -1.821, "energy_above_hull_meV_per_atom": 12, "cohesive_energy_eV_per_atom": 4.73, "band_gap_eV": 0.0, "states_at_fermi_level_per_eV_per_atom": 0.39, "unenhanced_sommerfeld_coefficient_mJ_per_K2_per_mol_of_atoms": 0.91, "density_g_per_cm3": 6.49, "volume_Å3_per_atom": 33.72, "magnetic_order": "ferromagnetic", "kind_of_order_is_decided_in_this_method": true, "net_moment_μB_per_formula_unit": 6.46, "formation_energy_with_spin_orbit_eV_per_atom": -1.804, "band_gap_with_spin_orbit_eV": 0.0, "states_at_fermi_level_with_spin_orbit_per_eV_per_atom": 0.53, "dimensions_of_bonding": 3, "is_polar": false, "nearest_neighbours_Å": {"Th–Se": 2.95, "Pu–Se": 3.0, "Cs–Se": 3.55}, "neighbours": {"Cs1": "6 Se (2 at 3.55 and 4 at 3.59 Å)", "Cs2": "6 Se (2 at 3.56, 2 at 3.58 and 2 at 3.59 Å)", "Th": "6 Se (4 at 2.95 and 2 at 2.96 Å) [ThSe₆ octahedron, angles 86 to 93°]", "Pu": "6 Se (2 at 3.00 and 4 at 3.01 Å) [PuSe₆ octahedron, angles 86 to 94°]", "Se1": "2 Th at 2.95 Å, 1 Pu at 3.00 Å and 3 Cs (1 at 3.55 and 2 at 3.58 Å)", "Se2": "2 Th at 2.95 and 2.96 Å, 1 Pu at 3.01 Å and 3 Cs (1 at 3.56 and 2 at 3.59 Å)"}, "lowest_mixture_of_other_formulas": [{"formula": "Cs2ThSe3", "space_group": "C2/m", "share_of_atoms": 0.72, "formation_energy_eV_per_atom": -1.822, "structure_is_from": "Alexandria"}, {"formula": "ThPu5Se6", "space_group": "C2/m", "share_of_atoms": 0.2, "formation_energy_eV_per_atom": -1.892, "structure_is_from": "Alexandria"}, {"formula": "CsTh3Se4", "space_group": "P6_3/mmc", "share_of_atoms": 0.08, "formation_energy_eV_per_atom": -1.79, "structure_is_by_analogy": true}], "energy_above_that_mixture_meV_per_atom": 12}, "structure": {"cell": {"a": 7.47, "b": 12.933, "c": 8.738, "beta": 106.54}, "sites": [["Cs", "2a", 0, 0, 0], ["Cs", "4g", 0, 0.3349, 0], ["Th", "4h", 0, 0.1669, 0.5], ["Pu", "2d", 0, 0.5, 0.5], ["Se", "4i", 0.2255, 0, 0.6932], ["Se", "8j", 0.2342, 0.3307, 0.694]], "relaxed_in": "r²SCAN+rVV10", "before_relaxation": {"source": "a calculated one from the Alexandria database", "space_group": "C2/m", "cell": {"a": 7.536, "b": 13.052, "c": 8.814, "beta": 106.55}, "sites": [["Cs", "2a", 0, 0, 0], ["Cs", "4g", 0, 0.3349, 0], ["Th", "4h", 0, 0.1668, 0.5], ["Pu", "2d", 0, 0.5, 0.5], ["Se", "4i", 0.2256, 0, 0.6906], ["Se", "8j", 0.2327, 0.3311, 0.6912]]}}, "notes_on_the_results": {"notes": ["Through its 6 Se, Th shares edges with 3 Th and 3 Pu. Through its 6 Se, Pu shares edges with 6 Th. That count leaves out Cs."]}, "run_times": {"relaxation_and_ground_state": ["The learned potential PET-OMat, first guess at the structure, which DFT may not use (12 atoms): 8 s on 4 vCPUs (AMD EPYC).", "r²SCAN+rVV10 single point (12 atoms, 3×3×3 k-mesh, spin-polarised): 3.8 min on 4 vCPUs (Intel Xeon).", "r²SCAN+rVV10 single point, 13 runs (spin-polarised): from 43 s (12 atoms, 96 k-points, light settings) to 21 min (12 atoms, 245 k-points) on 16 vCPUs, summing to 43 min.", "r²SCAN+rVV10 single point (24 atoms, 120 k-points, spin-polarised): 12 min on 32 vCPUs (Intel Xeon).", "r²SCAN+rVV10 relaxation (12 atoms, 100 k-points, spin-polarised, 5 steps): 7.5 min on 16 vCPUs (Intel Xeon).", "r²SCAN+rVV10 single point with band energies, 3 runs (12 atoms, 240 k-points, spin-polarised): from 3.9 min (bands at 50 k-points) to 5.1 min (bands at 196 k-points) on 16 vCPUs (Intel Xeon), summing to 13 min.", "r²SCAN+rVV10 single point with density of states (12 atoms, 48 k-points, 384-point k-mesh for the density of states, spin-polarised): 1.8 min on 16 vCPUs (Intel Xeon).", "r²SCAN+rVV10+SOC single point with density of states (12 atoms, 48 k-points, 384-point k-mesh for the density of states): 9.1 min on 16 vCPUs (Intel Xeon).", "Together these used 26 vCPU-hours."]}}